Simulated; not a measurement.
{"formula": "SrGa2O4", "space_group": "P2_1/c", "property": "point defect", "of": {"defect": "La on Sr's site", "site": ["Sr", "4e", 0.2035, 0.1532, 0.1994]}, "method": {"name": "r²SCAN supercell at one k-point, searched from several starting structures in PBEsol, corrected for its size, and set against HSE06's band edges, with the energies of the states that are stable or nearly so from a larger supercell of 224 atoms", "program": "VASP 6.6.1, with our DFT code for the band edges and the permittivity, and pydefect 0.10.1 for the correction", "known_error": "Twenty donors' levels were 0.15 eV from measured ones on average, but the seven deeper than 0.1 eV were 0.4 off and the worst 1.4; formation energies were 0.5 eV off for Schottky and Frenkel pairs, nearly all in halides, and a like calculation of neutral oxygen vacancies was 0.8 eV off; those tests had no larger supercell."}, "notes": ["Only the nearest neighbours are listed, so longer bonds may be left out. An element's sites are numbered in the order in which the structure lists them. HSE06 often makes so wide a gap too narrow, by a few tenths of an eV or, in the widest, by over 2 eV, so levels may lie further from one edge or both than is given, and one just inside the true gap may be missed. The edges' error also passes into the formation energies of charged states, and of those with a shallow or localised carrier.", "The remaining notes are on the crystal's structure and ground state.", "The gap in r²SCAN is typically 20 to 30% too narrow, by our tests."], "caution": "Some of these results are doubtful; see the notes after them.", "values": {"host_band_gap_eV": 4.53, "stable_charges": [1, 0], "transition_levels": [{"charges": "+1/0", "above_valence_band_eV": 4.49, "below_conduction_band_eV": 0.04, "kind": "shallow donor"}], "formation_energy_with_fermi_level_at_valence_band_top_eV": {"+1": -3.16, "0": 1.33}, "formation_energy_with_fermi_level_in_mid_gap_eV": -0.9, "growth_for_these_energies": {"favours_the_defect": "most", "chemical_potentials_from_elements_at_0_K_eV": {"La": -4.79, "Sr": -3.49}, "in_equilibrium_with": ["solid GaO from our own calculations", "solid SrLaGa₃O₇ (structure by analogy)"]}}, "structure": {"cell": {"a": 8.119, "b": 10.752, "c": 12.002, "beta": 131.05}, "sites": [["Sr", "4e", 0.2035, 0.1532, 0.1994], ["Sr", "4e", 0.2208, 0.6089, 0.2256], ["Ga", "4e", 0.1683, 0.1144, 0.905], ["Ga", "4e", 0.2585, 0.6142, 0.9296], ["Ga", "4e", 0.3486, 0.1371, 0.5677], ["Ga", "4e", 0.4025, 0.6348, 0.593], ["O", "4e", 0.0829, 0.5353, 0.7498], ["O", "4e", 0.1056, 0.2413, 0.4542], ["O", "4e", 0.1852, 0.7164, 0.4163], ["O", "4e", 0.2449, 0.5197, 0.0524], ["O", "4e", 0.3165, 0.0266, 0.0794], ["O", "4e", 0.3144, 0.1165, 0.8355], ["O", "4e", 0.4524, 0.135, 0.472], ["O", "4e", 0.4637, 0.7176, 0.7516]], "relaxed_in": "r²SCAN", "starting_structure": "a calculated one from the Materials Project"}, "ground_state": {"method": "r²SCAN", "program": "our DFT code", "energy_above_hull_meV_per_atom": 0, "magnetic_order": "none"}, "notes_on_the_results": {"notes": ["Charges from +1 to −1 were calculated, in a supercell of 112 atoms whose images lie 12.0 Å apart. There, at one mean-value k-point, away from Γ, VASP relaxed 33 defect structures with PBEsol, and then, with r²SCAN, the best at each charge that the defect held. A relaxation stops, often at its first step in the second functional, once it is predicted to gain under 4 meV more in the first or 8 meV in the second, and that gain is counted. One that runs out of steps may have up to 50 meV left. The size correction (after Kumagai and Oba) uses a static permittivity of 8.9 to 13.2 by axis. Each of two sites of Sr had its own search through the charges. The numbers here are for the site Sr1, on which the defect costs least in r²SCAN, to within 0.05 eV, at a charge of +1.", "Aligned by the mean electrostatic potential, HSE06's valence-band top lies 0.80 eV below r²SCAN's, and its conduction-band bottom 0.33 eV above r²SCAN's, whose gap is 3.39 eV with the supercell's settings. Unless it is said below, a deep level stays put while those edges move, so its depth changes by that edge's shift.", "With r²SCAN, VASP also relaxed the states that are stable or nearly so in a larger supercell, of 224 atoms whose images lie 16.1 Å apart, and corrected them likewise. That changed their energies by −0.01 eV at +1. The results include those changes, while the structures and any other state's energy are the first cell's. Counting from the valence-band top, the first cell alone gave (+1/0) shallow, about 0.041 eV from the conduction-band bottom by a hydrogen-like model.", "The level (+1/0) is shallow: no deeper state of its electron was found by a search that began in PBEsol, and a hydrogen-like model with a calculated band mass of 0.37 free-electron masses binds it by roughly 0.041 eV.", "At a charge of +1, it has 7 O at 2.40 to 2.66 Å, where Sr had 7 O at 2.48 to 2.77 Å.", "Where La has a partly filled d or f shell, its levels are less sure, since r²SCAN misplaces such a shell. At a charge of −1 the extra electrons spread widely from each of the search's usual starting structures that settled in PBEsol, whose conduction band lies too low. So four distorted starting structures were relaxed again at a k-point where that band lies 0.63 eV higher. None gave a settled structure with those electrons localised in the gap. A DX centre isn't ruled out.", "The levels on the other site are only for information, and are from r²SCAN's energies in the first supercell, counted from HSE06's valence-band top. On Sr2 it costs 0.13 eV more in mid-gap, and has (+1/0) shallow, about 0.041 eV from the conduction-band bottom by a hydrogen-like model.", "O₂ is taken as no richer than at 1000 K and 1 bar, and all else is at 0 K. With the Fermi level less than 3.16 eV above the valence-band top its energy is below zero, so it would form until it had pushed the Fermi level back."]}, "run_times": {"this_property": ["Our DFT code, r²SCAN single point (56 atoms, 16 k-points): 11 s on 16 vCPUs (AMD EPYC).", "Our DFT code, HSE06 single point with band energies (56 atoms, 8 k-points, bands at 5 k-points): 5.8 min on 32 vCPUs (AMD EPYC).", "Our DFT code, r²SCAN single point with band energies (56 atoms, 36 k-points, bands at 4 k-points): 20 s on 16 vCPUs (AMD EPYC).", "Our DFT code, r²SCAN DFPT Γ-point phonons, permittivity and Born charges with their ground state (56 atoms, 16 k-points, further k-points of its own for the field's response): 9.4 min on 16 vCPUs (AMD EPYC).", "pydefect, finite-size charge corrections, 36 runs: 2 to 4 s each on 4 vCPUs, summing to 1.8 min.", "Its runs, timed or not, include those on the perfect crystal, and any on an element, but not those behind its hull of competing phases."]}}